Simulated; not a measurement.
{"formula": "V3(PO4)4", "space_group": "P2_1/c", "property": "orbital make-up of the electronic states", "method": {"name": "r²SCAN+U (U = 1 eV on V), with Löwdin's projections of the states", "program": "our DFT code", "known_error": "In our tests on eleven compounds of Cr to Ni, VASP's U, which acts on other orbitals than our DFT code's, gave the d states 1 to 9 points more of the valence edge, in one made the lowest empty state another band's, and moved the d states' centre up by up to 0.4 eV and the anion's p down by up to 0.6 in the five where those were compared, while another choice of orbitals often changes a share by 10 to 60% of itself."}, "notes": ["Our DFT code projects the states on free atoms' orbitals, made orthogonal by Löwdin's method, and our own script averages over energy, so counts and shares are approximate.", "A shell's centre is the mean energy of the middle 80% of its filled states, over all its element's atoms, and its marks are the means around their 10% and 90% points. Its count includes its share of the bonds, so a formally empty shell has one too.", "What a shell has below the lowest energy that is counted, as in the 2s bands of N, O and F, is left out, so its count can be short.", "Energies are from the valence-band top, and states are counted down to −12 eV. A shell may have gaps between its marks, so its centre is a mean and needn't be a level. Weight in a distant band can pull a mark far out, and the centre too.", "The U lowers the filled states of the shell that it acts on and raises the empty ones, so these figures depend on its size.", "The shares of the highest filled and the lowest empty state are means over any states that are degenerate with them. Those within 0.3 eV can differ, since a flatter band nearby can outweigh that state.", "The rest of the states lies in shells that aren't named, such as most elements' outer s, or in no orbital, as between the atoms. Most metals' empty p shells aren't projected on, so their neighbours' counts and shares take in part of that weight.", "The remaining notes are on the crystal's structure and ground state.", "r²SCAN+U can choose the wrong magnetic order, or give one to a crystal that really has none.", "A U can give moments to a compound with one d electron that really has none, as it does the metal SrVO₃, and VO₂, whose ions really pair."], "caution": "The crystal's structure or ground state is in some doubt; see the notes after the results.", "structure": {"cell": {"a": 8.216, "b": 5.053, "c": 15.248, "beta": 114.4}, "sites": [["V", "2a", 0, 0, 0], ["V", "4e", 0.3197, 0.1026, 0.3028], ["P", "4e", 0.0312, 0.5027, 0.1461], ["P", "4e", 0.4289, 0.074, 0.1184], ["O", "4e", 0.0285, 0.7034, 0.935], ["O", "4e", 0.0633, 0.7241, 0.6146], ["O", "4e", 0.1247, 0.0157, 0.3208], ["O", "4e", 0.1987, 0.0836, 0.7318], ["O", "4e", 0.2467, 0.0999, 0.0351], ["O", "4e", 0.41, 0.0415, 0.2153], ["O", "4e", 0.4528, 0.6934, 0.8768], ["O", "4e", 0.4844, 0.1866, 0.8949]], "relaxed_in": "r²SCAN+U (U = 1 eV on V)", "starting_structure": "a calculated one from the Materials Project"}, "values": {"filled_shells": {"V 3d": {"electrons_per_atom": 2.9, "centre_eV": -3.9, "lower_mark_eV": -7.9, "upper_mark_eV": -0.2}, "P 3p": {"electrons_per_atom": 1.0, "centre_eV": -6.32, "lower_mark_eV": -7.6, "upper_mark_eV": -3.2}, "O 2p": {"electrons_per_atom": 5.0, "centre_eV": -4.07, "lower_mark_eV": -7.7, "upper_mark_eV": -1.6}}, "shares_within_0.3_eV_of_the_valence_band_top_percent": {"V 3d": 61, "O 2p": 36, "P 3p": 1, "the rest": 3}, "shares_within_0.3_eV_of_the_conduction_band_bottom_percent": {"V 3d": 78, "O 2p": 17, "P 3p": 2, "the rest": 3}, "shares_of_the_highest_filled_state_percent": {"V 3d": 58, "O 2p": 39, "P 3p": 1, "the rest": 2}, "shares_of_the_lowest_empty_state_percent": {"V 3d": 81, "O 2p": 12, "P 3p": 4, "the rest": 3}, "other_spins_edge_below_the_valence_band_top_eV": 1.18, "other_spins_edge_above_the_conduction_band_bottom_eV": 0.86, "top_and_bottom_have_opposite_spins": false}, "ground_state": {"method": "r²SCAN+U", "program": "our DFT code", "energy_above_hull_meV_per_atom": 23, "magnetic_order": "ferromagnetic"}, "notes_on_the_results": {"notes": ["The remaining notes are on the crystal's structure and ground state.", "The electrons with a U may settle in several states, and this is the lowest that a search found in this cell."]}, "run_times": {"this_property": ["Our DFT code, r²SCAN+U single point with density of states (46 atoms, 72 k-points, 308-point k-mesh for the density of states, spin-polarised): 6.4 min on 16 vCPUs (AMD EPYC)."]}}